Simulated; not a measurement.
{"formula": "LiNO3·3H2O", "space_group": "Cmcm", "property": "band gap", "method": {"name": "HSE06, without phonons or spin–orbit coupling, but for the values that name the coupling", "program": "dft"}, "notes": ["The nitrate ion also absorbs light near 4.1 eV, by an excitation within the ion, which a band gap leaves out (in water at 303 nm: Holliman et al., 2017, Sci. Rep. 7, 11105).", "HSE06's band edges were sought on its k-mesh, at points where the ground state's bands lie at or near their edges, and where its own levels pointed to a narrower gap. So a place that symmetry doesn't fix is usually taken from those bands, and is only rough.", "Coordinates of k are in the reciprocal axes of the conventional cell."], "structure": {"cell": {"a": 6.492, "b": 12.566, "c": 5.933}, "sites": [["Li", "4a", 0, 0, 0], ["N", "4c", 0, 0.2161, 0.25], ["H", "8f", 0, 0.3056, 0.6195], ["H", "8g", 0.186, 0.5408, 0.25], ["H", "8g", 0.2041, 0.4171, 0.25], ["O", "4c", 0, 0.3168, 0.25], ["O", "4c", 0, 0.6476, 0.25], ["O", "8f", 0, 0.1684, 0.066], ["O", "8g", 0.2152, 0.982, 0.25]], "relaxed_in": "r²SCAN+rVV10", "starting_structure": "a measured one from the Crystallography Open Database"}, "values": {"band_gap_eV": 5.45, "gap_type": "indirect", "valence_top_at": "Γ", "conduction_bottom_at": "zone-boundary point k = (0, 1, 0)", "least_direct_gap_eV": 5.58, "least_direct_gap_at": "near k = (0, 0.83, 0)", "band_gap_with_spin_orbit_eV": 5.45}, "ground_state": {"method": "r²SCAN+rVV10", "program": "dft", "energy_above_hull_meV_per_atom": 1, "band_gap_eV": 3.94, "magnetic_order": "none"}, "notes_on_the_results": {"notes": ["Spin–orbit coupling doesn't change the gap in r²SCAN on this structure, and so is taken not to change HSE06's.", "The remaining notes are on the crystal's structure and ground state.", "Its volume ends 7% smaller than in the measured structure from which it began. The calculation leaves out thermal and zero-point expansion."], "on_the_method": {"known_error": "In our tests on crystals other than halides to which it gave 4 to 6 eV, HSE06 missed 14 measured band gaps by 0.4 eV on average, nearly always too narrow, and 28 edges of absorption by as much, either way."}}, "run_times": {"this_property": ["HSE06 single point with band energies (28 atoms, 36 k-points, bands at 5 k-points): 15 s on 16 vCPUs (AMD EPYC).", "r²SCAN single point (28 atoms, 48 k-points): 12 s on 4 vCPUs (AMD EPYC).", "r²SCAN single point (28 atoms, 160 k-points): 7 s on 16 vCPUs (AMD EPYC).", "r²SCAN single point with band energies (28 atoms, 48 k-points, bands at 63 k-points): 6 s on 16 vCPUs (AMD EPYC).", "r²SCAN single point with band energies (28 atoms, 48 k-points, bands at 8 k-points): 12 s on 4 vCPUs (AMD EPYC).", "r²SCAN+SOC single point with band energies (28 atoms, 48 k-points, with a search for the band edges over many further k-points): 9 s on 16 vCPUs (AMD EPYC).", "Together these used 11 vCPU-minutes.", "Of these, the runs added for a study of the band edges with spin–orbit coupling (methods run: r²SCAN, r²SCAN+SOC) used 7.5 vCPU-minutes.", "A calculation may also rest on runs that weren't added for it."]}}